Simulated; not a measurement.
{"formula": "Bi2O3", "space_group": "P31c", "property": "Pockels effect", "method": {"name": "r²SCAN perturbation theory for χ⁽²⁾, the Raman tensors, the Born charges and the vibrations at Γ, in a clamped cell at 0 K and at low optical frequency", "program": "The DFT code, with our own scripts for combining those by Veithen, Gonze and Ghosez's formula", "known_error": "In our tests on ten bulk crystals with gaps over 1.5 eV in r²SCAN, a main entry was typically 16% from the measured one and 0.6 to 1.3 times it, but three or four times off against films of AlN and GaN, and other entries were rougher."}, "notes": ["r is in Voigt's notation, with x along a and z along c. Symmetry gives the entries that aren't listed, and all change sign in the inverted crystal.", "Each largest value is over all polarisations of the light and directions of the field. The field's sense, which isn't given, is the one that makes r positive, and its parts' signs follow that.", "A field E changes the refractive index n by −n³rE/2.", "Where a cation has a lone pair, as Pb, Bi and Sn can, r²SCAN can greatly overstate the polar distortion, as it did in PbTiO₃ and Sn₂P₂S₆.", "The tests that give the known error had no compound of Bi.", "The values leave out spin–orbit coupling.", "The remaining notes are on the crystal's structure and ground state.", "With spin–orbit coupling a gap in r²SCAN is usually too narrow, so it needn't be nearer the real one than the gap without."], "values": {"largest_r_pm_per_V": 9.5, "largest_n3r_pm_per_V": 158, "largest_n3r_over_the_permittivity_along_the_field_pm_per_V": 4.23, "of_the_largest_r": {"light_polarised": "along c", "field": "along c", "electrons_part_pm_per_V": 1.98, "ions_part_pm_per_V": 7.52, "clamped_permittivity_along_the_field": 37.3, "vibrations_that_give_most": [{"frequency_cm-1": 113, "part_pm_per_V": 4.42, "kinetic_energy": "89% on Bi and 11% on O"}, {"frequency_cm-1": 215, "part_pm_per_V": 3.46, "kinetic_energy": "87% on O and 13% on Bi"}]}, "r_pm_per_V": {"r33": 9.5, "r51": -2.71, "r13": -1.89, "r11": 0.5}, "electrons_parts_pm_per_V": {"r33": 1.98, "r51": -0.32, "r13": -0.33, "r11": -0.52}, "ions_parts_pm_per_V": {"r33": 7.52, "r51": -2.39, "r13": -1.56, "r11": 1.01}, "refractive_indices_for_light_polarised": {"across c": 2.514, "along c": 2.551}}, "measured": ["Measured on Bi2O3 (P21/c): refractive index 2.45 (at 589 nm).", "Measured on Bi2O3 (α (bismite), P21/c): refractive index 2.42 (at 589 nm).", "Measured on Bi2O3 (cubic): refractive index 2.42 (at 589 nm).", "Measured on Bi2O3 (monoclinic, P21/c): refractive index 2.45 (at 589 nm, only one index listed)."], "structure": {"cell": {"a": 7.803, "c": 6.087}, "sites": [["Bi", "2b", "1/3", "2/3", 0], ["Bi", "6c", 0.1435, 0.3413, 0.4979], ["O", "6c", 0.0807, 0.4922, 0.8005], ["O", "6c", 0.116, 0.867, 0.1173]], "relaxed_in": "r²SCAN", "starting_structure": "a calculated one from the Materials Project"}, "ground_state": {"method": "r²SCAN", "program": "dft", "energy_above_hull_meV_per_atom": 35, "magnetic_order": "none"}, "notes_on_the_results": {"notes": ["The electrons' response keeps r²SCAN's own gap, which is about 2.1 eV on its k-mesh, though a mesh can miss the band edges. The cell is clamped, as above its acoustic resonances, so the part that a piezoelectric strain adds is left out.", "The product n³r is largest for about the same light and field as r.", "The ratio of n³r to the clamped permittivity along the field is largest for about the same light and field as r.", "The remaining notes are on the crystal's structure and ground state.", "The crystal lies 35 meV per atom above another structure of this formula, a measured one (COD 1526458) in space group P2_1/c.", "Without spin–orbit coupling, a wide gap in r²SCAN of an oxide of Bi is typically within about 10% of the measured edge of absorption."]}, "run_times": {"this_property": ["r²SCAN DFPT Raman tensors and χ⁽²⁾ with their ground state (20 atoms, 36 k-points, 150-point k-mesh for the density and further k-points of its own for the field's response): 1.9 min on 16 vCPUs (AMD EPYC).", "r²SCAN DFPT Γ-point phonons, permittivity and Born charges with their ground state (20 atoms, 80 k-points, further k-points of its own for the field's response): 1.9 min on 16 vCPUs (AMD EPYC).", "Together these used 61 vCPU-minutes."]}}